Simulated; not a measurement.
{"formula": "La4Cu3Bi8", "space_group": "P-4m2", "property": "a calculation that gave no result", "of": {"calculation": "a search for hops corrected by DFT", "settings": {"ion": "Bi", "by": "interstitial", "directions": 1}}, "method": {"name": "a search for hops corrected by DFT, for the crystal as relaxed in r²SCAN+rVV10", "program": "UPET 0.3.1, and the DFT code"}, "structure": {"cell": {"a": 4.566, "c": 20.041}, "sites": [["La", "2g", 0, 0.5, 0.1203], ["La", "2g", 0, 0.5, 0.6133], ["Cu", "1a", 0, 0, 0], ["Cu", "1b", 0.5, 0.5, 0], ["Cu", "1c", 0.5, 0.5, 0.5], ["Bi", "2e", 0, 0, 0.2519], ["Bi", "2f", 0.5, 0.5, 0.2533], ["Bi", "2g", 0, 0.5, 0.4311], ["Bi", "2g", 0, 0.5, 0.9243]], "relaxed_in": "r²SCAN+rVV10", "starting_structure": "a calculated one from the Alexandria database"}, "ground_state": {"method": "r²SCAN+rVV10", "program": "dft", "energy_above_hull_meV_per_atom": 13, "magnetic_order": "none"}, "notes_on_the_results": {"notes": ["No barrier is given for interstitial Bi, since one candidate hop's saddle wasn't reached or wasn't sought, and the learned potential's rough energy halfway along it, 0.10 eV in this supercell, leaves open that this hop gives a lower path, once 0.05 eV is allowed for that energy's error. The search ran in the learned potential PET-MAD, in a supercell of 120 atoms that repeats every 12.9 Å, with the crystal's lattice held. The interstitial is neutral, since the crystal is a metal. In PET-MAD the perfect supercell is slightly unstable: relaxed from small random shifts, its atoms end up to 0.28 Å from their sites, and its energy falls by 0.5 meV per atom, or 0.06 eV in all. The hops are those of the distorted supercell, with one of each kind standing for the rest. As the potential relaxes it, without DFT, the interstitial can rest in several forms. Form A is at (0.00, 0.00, 0.50), with 4 Bi at 3.03 to 3.07 Å, 4 Cu at 3.08 to 3.23 Å and 4 La at 3.38 to 3.44 Å. Form B, which is 0.70 eV higher, is at (0.00, 0.00, 0.36), with 3 Bi at 2.93 to 3.04 Å and 2 La at 2.99 to 3.06 Å. Form C, which is 0.72 eV higher, is a pair of Bi atoms 2.95 Å apart that share one Bi1 site. Energies are counted from the interstitial's lowest form, and the potential's values, with the same correction for the cell's size, are in brackets. Those values, all of the potential's other figures below and the lengths of the hops come from structures that the potential relaxed and DFT didn't. The interstitial's hop calculated in r²SCAN+rVV10 is one from form A to form A, in which 2 atoms move together, by 2.67 and 2.67 Å, with its saddle at 0.36 eV (0.29). The potential's own energies, on structures that it relaxed and DFT didn't, give 0.29 eV. Taken as they stand, DFT's give a path in the ab plane at 0.36 eV, which includes −0.08 eV for the cell's size, from structures that the potential relaxed and DFT didn't. That figure is at best an upper limit, and doesn't count as a value. In the supercell the potential has 0.37 eV for the saddle that limits its own easiest path, and on the same structures, with no atom moved, a second potential, PET-OMat, has 0.57 eV."]}, "run_times": {"this_calculation": ["The learned potential PET-MAD, relaxations and nudged elastic bands for an interstitial's hops, then single points of the smaller cell in PET-OMat (121 atoms, at least 4 paths, minima and saddles relaxed again with 241 atoms): 3.5 h on 16 vCPUs (AMD EPYC).", "The learned potential PET-MAD, finite-difference Hessian to precondition DFT's steps, 2 runs (121 atoms): 84 to 91 s each on 4 vCPUs (Intel Xeon).", "r²SCAN+rVV10 single point, 6 runs (121 atoms, 18 k-points): 8.0 to 16 min each on 16 vCPUs (Intel Xeon), summing to 65 min.", "Together these used 74 vCPU-hours."]}}